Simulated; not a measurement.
{"formula": "CrTa2O6", "space_group": "P4_2/mnm", "property": "magnetocrystalline anisotropy and orbital moments", "method": {"name": "r²SCAN with spin–orbit coupling, by second variation with a local stand-in for r²SCAN's exchange–correlation kernel in the spins' response", "program": "dft", "known_error": "On 20 ferromagnetic metals in our tests, given their measured structures and orders, it had the measured easy direction for 15 and the anisotropy constant within a factor of two for 10, but another order can reverse its sign."}, "notes": ["These values belong to the calculated collinear order, which may well not be the real one, and another order would have others.", "The finest k-mesh has 1,728 points, with 118 empty bands and a smearing of 0.1 eV.", "The remaining notes are on the crystal's structure and ground state.", "r²SCAN+U can choose the wrong magnetic order, or give one to a crystal that really has none."], "caution": "The crystal's structure or ground state is in some doubt; see the notes after the results.", "values": {"anisotropy_constant_MJ_per_m3": null}, "structure": {"cell": {"a": 4.717, "c": 9.171}, "sites": [["Cr", "2a", 0, 0, 0], ["Ta", "4e", 0, 0, 0.3348], ["O", "4f", 0.3053, 0.3053, 0], ["O", "8j", 0.3007, 0.3007, 0.3293]], "relaxed_in": "r²SCAN+U (U = 1 eV on Cr)", "starting_structure": "a calculated one from the Materials Project"}, "ground_state": {"method": "r²SCAN+U", "program": "dft", "energy_above_hull_meV_per_atom": 27, "magnetic_order": "ferromagnetic", "kind_of_order_is_decided_in_this_method": false}, "notes_on_the_results": {"notes": ["None of the figures below is given as a value, since it is an oxide or a halide that comes out as a metal, which is often false and then spoils the anisotropy.", "Spin–orbit coupling is added to the collinear state by second variation. In r²SCAN the spin moments within atomic spheres are Cr 2.79, Ta 0.15 μB. This calculation leaves out the U, so its moments and gap differ from the ground state's. The net spin moment gives μ₀M = 0.46 T.", "The easy axis comes out as c. Spins at right angles to it, along a, cost 0.75 meV per magnetic atom more, so K = 1.17 MJ/m³, to within about 0.10 from the k-points and their smearing.", "Orbital moments within atomic spheres, in second variation, with the spins along c and then along a, and positive where parallel to the atom's spin: Cr −0.038 and −0.023; Ta −0.041 and −0.041 μB.", "The remaining notes are on the crystal's structure and ground state.", "The lowest calculated mixture of competing phases rests on the fitted energy of Cr, with which that metal's compounds are usually off by 0.1 eV for each of its atoms, and seldom by over 0.3. Alloys and other metal-rich compounds of Cr are left out in r²SCAN+U, and one of them might lower the mixture.", "The magnetic order is undecided, since the lowest states are too close to rank with confidence.", "The crystal comes out as a metal with its U, which suits insulators: a U favours moments, and an order of charges or orbitals that would open a gap can be missed."]}, "run_times": {"this_property": ["r²SCAN single point with force-theorem magnetic anisotropy, 2 runs (18 atoms, 216 k-points, spin-polarised): 22 s and 95 s (1,728-point k-mesh for the non-self-consistent bands) on 16 vCPUs (AMD EPYC).", "pymatgen, Ewald sums of magnetic dipoles: 1 s on 4 vCPUs (AMD EPYC).", "Together these used 31 vCPU-minutes."]}}